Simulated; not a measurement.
{"formula": "MgCr2O2(PO4)2", "space_group": "P1", "property": "magnetocrystalline anisotropy and orbital moments", "method": {"name": "r²SCAN with spin–orbit coupling, in the projected form, by second variation, without the spins' canting", "program": "dft", "known_error": "Our tests hardly cover such a crystal, and so don't give its error. r²SCAN has no unique form for spins that can tilt. On 60 random magnets with small cells, in the DFT code but with older PAW data and coarser k-meshes, the spin–orbit part in its multicollinear form, which we trust less, differed from the projected form's by a median of 21%, and had the other sign for 6."}, "notes": ["These values belong to the calculated collinear order, which may well not be the real one, and another order would have others.", "The anisotropy is for 0 K, and includes the dipolar energy. We haven't tested the orbital moments against measurements.", "An element's sites are numbered as they come in the structure.", "The remaining notes are on the crystal's structure and ground state.", "r²SCAN+U can choose the wrong magnetic order, or give one to a crystal that really has none."], "caution": "Some of these results are doubtful; see the notes after them.", "values": {"anisotropy_constant_MJ_per_m3": 0.018, "anisotropy_energy_meV_per_magnetic_atom": 0.0093, "easy_axis": "[−0.56 1 −0.06]", "hard_axis": "[0.17 0.35 1]", "direction_is_clear_of_the_known_error": false, "spin_magnetisation_T": 0.28, "orbital_moments_μB": {"spins along [−0.56 1 −0.06]": {"Cr1": -0.023, "Cr2": -0.019}, "spins along [1 0.65 0.20]": {"Cr1": -0.021, "Cr2": -0.02}}}, "structure": {"cell": {"a": 5.179, "b": 5.268, "c": 6.836, "alpha": 106.98, "beta": 107.24, "gamma": 98.04}, "sites": [["Mg", "1a", 0, 0, 0], ["Cr", "1a", 0.7344, 0.3684, 0.7743], ["Cr", "1a", 0.7445, 0.3886, 0.2851], ["P", "1a", 0.0751, 0.0111, 0.5338], ["P", "1a", 0.4181, 0.7342, 0.0273], ["O", "1a", 0.0489, 0.7051, 0.4302], ["O", "1a", 0.1089, 0.6311, 0.8767], ["O", "1a", 0.3738, 0.1477, 0.6898], ["O", "1a", 0.428, 0.0412, 0.1315], ["O", "1a", 0.4813, 0.5864, 0.19], ["O", "1a", 0.6257, 0.7098, 0.9039], ["O", "1a", 0.6776, 0.412, 0.5212], ["O", "1a", 0.8348, 0.3153, 0.0406], ["O", "1a", 0.893, 0.0534, 0.6812], ["O", "1a", 0.9875, 0.1292, 0.3478]], "relaxed_in": "r²SCAN+U (U = 1 eV on Cr)", "starting_structure": "a calculated one from the Materials Project"}, "ground_state": {"method": "r²SCAN+U", "program": "dft", "energy_above_hull_meV_per_atom": 36, "magnetic_order": "ferromagnetic"}, "notes_on_the_results": {"notes": ["These values may be far off, even in sign, since it is an insulator whose Cr has 1 of one spin's d orbitals, and none of the other's, over 80% full.", "Spin–orbit coupling is added to the collinear state by second variation. In r²SCAN the spin moments within atomic spheres are Cr1 1.77, Cr2 1.57, O3 0.03, O7 −0.36, O8 −0.06 μB. This calculation leaves out the U, so its moments and gap differ from the ground state's. The magnetic atoms are taken to be those of Cr1 and Cr2. Without spin–orbit coupling, and on a rough k-mesh, the gap is about 0.3 eV.", "The easiest direction comes out as [−0.56 1 −0.06]. Spins along [1 0.65 0.20] cost 0.0093 meV per magnetic atom more, and along [0.17 0.35 1], the hardest, 0.0355. The barrier between the first two is K = 0.0180 MJ/m³, to within about 0.0028 from the k-points and their smearing. K is less than semilocal functionals usually miss by in an insulator, so which direction is easier isn't settled.", "In meV per magnetic atom, the energy along [1 0.65 0.20] less that along [−0.56 1 −0.06] is made of +0.0102 from spin–orbit coupling in second variation and −0.0009 from the dipolar fields between the atoms (without a sample's shape). Half the change in each element's spin–orbit energy is Mg +0.0000, Cr +0.0084, P +0.0001, O +0.0017. That splits what two elements cause together equally between them, and would add up to the first part if second order were exact.", "Orbital moments are means over a site's atoms, projected on orthogonalised (Löwdin) atomic orbitals, in second variation, and positive where parallel to the atom's spin.", "The anisotropy field 2|K|/M would be 0.160 T and the hardness 0.53, but no field, magnetic hardness or energy product is given as a value, since K's sign isn't settled.", "The dipolar part is summed over the spin density of the run without spin–orbit coupling. It leaves out each atom's field on itself, taking an atom to be all the points that lie nearest to it. With touching spheres as the atoms, it would be −0.0004 meV per magnetic atom, in place of −0.0009.", "In its projected form, r²SCAN sees the spin density only along the direction that is being tested, so a tilt of the spins away from that direction has no exchange field. Symmetry lets the spins cant when they lie along some of these directions. The projected form leaves out the energy of that canting, which can exceed the whole anisotropy, and reverse its sign. Second variation in the multicollinear form, which includes canting but can also give an ion a false anisotropy, above all one of spin ½, would make the whole energy along [1 0.65 0.20] less that along [−0.56 1 −0.06] +0.0084 meV per magnetic atom, in place of +0.0093.", "The finest k-mesh has 768 points, with a smearing of 0.05 eV. The directions are compared by their free energies at that smearing. The PAW data and the cutoff, of 594 eV, are the defaults of the DFT code.", "The remaining notes are on the crystal's structure and ground state.", "The crystal's relaxation moved far from the starting structure.", "Learned potentials relaxed some other structures of this formula and put them higher, and DFT didn't calculate them, so one may still be lower.", "In our tests on oxides of tetravalent or pentavalent Cr, so narrow a gap in r²SCAN with a U was typically a quarter of HSE06's. So it may be several times too narrow, though the only one that we could set against measurement was too wide."]}, "run_times": {"this_property": ["r²SCAN single point (15 atoms, 96 k-points, spin-polarised): 60 s on 4 vCPUs (Intel Xeon).", "NumPy and SciPy, dipolar sum over the spin density: 13 s on 4 vCPUs (Intel Xeon).", "r²SCAN single point with force-theorem magnetic anisotropy, continued from the converged state, 2 runs (15 atoms, 96 k-points, 768-point k-mesh for the non-self-consistent bands, spin-polarised): 11 to 13 min each on 4 vCPUs (Intel Xeon).", "Together these used 98 vCPU-minutes."]}}